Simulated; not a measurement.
{"formula": "Cs2MgCl4", "space_group": "Pnma", "property": "orbital make-up of the electronic states", "method": {"name": "r²SCAN+rVV10, with Löwdin's projections of the states", "program": "our DFT code", "known_error": "In our tests on 61 crystals, our DFT code and VASP agreed within 0.05 eV on a centre and 1 point on a share nine times in ten, but another choice of orbitals often changes a share by 10 to 60% of itself, and typically moves a centre by 0.1 eV, or by 0.3 for an early metal's d and 0.7 for a metal's p."}, "notes": ["Our DFT code projects the states on free atoms' orbitals, made orthogonal by Löwdin's method, and our own script averages over energy, so counts and shares are approximate.", "A shell's centre is the mean energy of the middle 80% of its filled states, over all its element's atoms, and its marks are the means around their 10% and 90% points. Its count includes its share of the bonds, so a formally empty shell has one too.", "Energies are from the valence-band top, and states are counted down to −17 eV. A shell may have gaps between its marks, so its centre is a mean and needn't be a level. Weight in a distant band can pull a mark far out, and the centre too.", "The shares of the highest filled and the lowest empty state are means over any states that are degenerate with them. Those within 0.3 eV can differ, since a flatter band nearby can outweigh that state.", "The empty d shell of Cs isn't projected on, so the other atoms' shares take in part of that weight.", "These states are calculated without spin–orbit coupling, which would split Cs 5p.", "The remaining notes are on the crystal's structure and ground state.", "A real form can lie above another if it is made at high pressure or temperature. DFT can also misrank two forms, as r²SCAN puts rutile above anatase, and hcp Co above bcc.", "The gap of a halide in r²SCAN+rVV10 is typically 25 to 35% too narrow, by our tests."], "caution": "Some of these results are doubtful; see the notes after them.", "structure": {"cell": {"a": 9.783, "b": 7.346, "c": 12.96}, "sites": [["Cs", "4c", 0.0234, 0.25, 0.1749], ["Cs", "4c", 0.3628, 0.25, 0.9046], ["Mg", "4c", 0.2673, 0.25, 0.5776], ["Cl", "4c", 0.0032, 0.25, 0.9015], ["Cl", "4c", 0.1881, 0.25, 0.4087], ["Cl", "8d", 0.1722, -0.0049, 0.6534]], "relaxed_in": "r²SCAN+rVV10", "starting_structure": "a measured one from the Crystallography Open Database"}, "values": {"filled_shells": {"Cs 5p": {"electrons_per_atom": 6.0, "centre_eV": -5.76, "lower_mark_eV": -6.0, "upper_mark_eV": -5.4}, "Cl 3p": {"electrons_per_atom": 5.8, "centre_eV": -0.79, "lower_mark_eV": -1.8, "upper_mark_eV": -0.2}}, "shares_within_0.3_eV_of_the_valence_band_top_percent": {"Cl 3p": 98, "the rest": 2}, "shares_within_0.3_eV_of_the_conduction_band_bottom_percent": {"Cl 3p": 3, "the rest": 97}, "shares_of_the_highest_filled_state_percent": {"Cl 3p": 99, "the rest": 1}, "shares_of_the_lowest_empty_state_percent": {"Cl 3p": 1, "the rest": 99}}, "ground_state": {"method": "r²SCAN+rVV10", "program": "our DFT code", "energy_above_hull_meV_per_atom": 30, "magnetic_order": "none"}, "notes_on_the_results": {"notes": ["The highest energy at which Cs 5p holds most of the states is −5.49 eV, and the next band begins 3.00 eV above that.", "The rest of the states lies in shells that aren't named, such as most elements' outer s, or in no orbital, as between the atoms. At the conduction-band bottom it is so large that the named shells are a poor description. Most metals' empty p shells aren't projected on, so their neighbours' counts and shares take in part of that weight.", "The remaining notes are on the crystal's structure and ground state.", "Another structure of this formula, one built by analogy with a form of Cs₂CaCl₄, in space group I4/mmm, lies 28 meV per atom below the crystal."]}, "run_times": {"this_property": ["Our DFT code, r²SCAN+rVV10 single point with density of states (28 atoms, 36 k-points, 240-point k-mesh for the density of states): 75 s on 16 vCPUs (AMD EPYC)."]}}